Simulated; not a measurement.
{"formula": "Ir11Zn6B5", "space_group": "Pmm2", "property": "orbital make-up of the electronic states", "method": {"name": "r²SCAN, with Löwdin's projections of the states", "program": "our DFT code", "known_error": "In our tests on 61 crystals, our DFT code and VASP agreed within 0.05 eV on a centre and 1 point on a share nine times in ten, but another choice of orbitals often changes a share by 10 to 60% of itself, and typically moves a centre by 0.1 eV, or by 0.3 for an early metal's d and 0.7 for a metal's p."}, "notes": ["Our DFT code projects the states on free atoms' orbitals, made orthogonal by Löwdin's method, and our own script averages over energy, so counts and shares are approximate.", "A shell's centre is the mean energy of the middle 80% of its filled states, over all its element's atoms, and its marks are the means around their 10% and 90% points. Its count includes its share of the bonds, so a formally empty shell has one too.", "In our tests against measurement (in arXiv:1505.05245 and arXiv:2007.11150), r²SCAN put the d states of Zn and Cd 1.6 to 3.2 eV too high.", "Energies are from the Fermi level, and states are counted down to −12 eV, or −17 for Zn 3d and B 2p. A shell may have gaps between its marks, so its centre is a mean and needn't be a level. Weight in a distant band can pull a mark far out, and the centre too.", "Densities of states are of both spins, and are converged to about 5%, except beside narrow peaks and in dips. Those at the Fermi level are averaged over about 0.1 eV, so beside a steep edge they take in its tail.", "The rest of the states lies in shells that aren't named, such as most elements' outer s, or in no orbital, as between the atoms. Most metals' empty p shells aren't projected on, so their neighbours' counts and shares take in part of that weight.", "These states are calculated without spin–orbit coupling, which would split Ir 5d."], "structure": {"cell": {"a": 2.871, "b": 11.275, "c": 8.436}, "sites": [["Ir", "1a", 0, 0, 0], ["Ir", "2g", 0, 0.1204, 0.2742], ["Ir", "2g", 0, 0.1207, 0.7038], ["Ir", "2g", 0, 0.319, 0.5016], ["Ir", "2g", 0, 0.35, 0.8337], ["Ir", "2g", 0, 0.3594, 0.1783], ["Zn", "1c", 0.5, 0, 0.4842], ["Zn", "1d", 0.5, 0.5, 0.0006], ["Zn", "1d", 0.5, 0.5, 0.3601], ["Zn", "1d", 0.5, 0.5, 0.6578], ["Zn", "2h", 0.5, 0.2007, 0.0149], ["B", "1c", 0.5, 0, 0.8198], ["B", "2h", 0.5, 0.2562, 0.3157], ["B", "2h", 0.5, 0.2662, 0.6843]], "relaxed_in": "r²SCAN", "starting_structure": "a calculated one from the Materials Project"}, "values": {"filled_shells": {"Ir 5d": {"electrons_per_atom": 8.1, "centre_eV": -3.38, "lower_mark_eV": -6.9, "upper_mark_eV": -0.9}, "Zn 3d": {"electrons_per_atom": 10.0, "centre_eV": -7.29, "lower_mark_eV": -7.9, "upper_mark_eV": -6.2}, "B 2p": {"electrons_per_atom": 2.6, "centre_eV": -5.43, "lower_mark_eV": -8.5, "upper_mark_eV": -1.9}}, "states_at_the_fermi_level_per_eV_per_atom": 0.25, "mean_states_per_eV_per_atom_in_ranges_from_the_fermi_level": {"−1.5 to 0 eV": 0.64, "−0.3 to 0 eV": 0.28, "0 to 0.3 eV": 0.23, "0 to 1.5 eV": 0.26}, "shares_at_the_fermi_level_percent": {"Ir 5d": 69, "B 2p": 10, "Zn 3d": 1, "the rest": 20}, "states_at_the_fermi_level_per_eV_per_atom_of_its_element": {"Ir 5d": 0.35, "Zn 3d": 0.013, "B 2p": 0.11}}, "ground_state": {"method": "r²SCAN", "program": "our DFT code", "energy_above_hull_meV_per_atom": 0, "magnetic_order": "none"}, "notes_on_the_results": {"notes": ["Within 1.5 eV of the Fermi level the density of states, per eV and atom and averaged over about 0.1 eV, is highest (0.92) at the lower end of that range. Within 1.5 eV of the Fermi level it is lowest (0.21) at +0.85 eV."]}, "run_times": {"this_property": ["Our DFT code, r²SCAN single point with density of states (22 atoms, 240 k-points, 1,104-point k-mesh for the density of states): 5.4 min on 16 vCPUs (Intel Xeon)."]}}